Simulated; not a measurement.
{"formula": "Cs2SnI6", "space_group": "Fm-3m", "property": "the optical frequencies, with the atoms that move in each", "method": {"name": "lattice dynamics at Γ, starting from the crystal as relaxed in BLYP", "program": "our DFT code", "run_in": "BLYP", "as_run": ["Our DFT code calculated the vibrations at Γ by perturbation theory in BLYP, for the relaxed crystal."], "in_general": "The harmonic frequencies at the zone centre of the primitive cell are calculated in the ground state's own method and magnetic order, for a metal or an insulator. They leave out the longitudinal shift, anharmonicity and the rest of the zone, so they can't show that a crystal is stable. Against 15 or more crystals' measurements, r²SCAN's and HSE06's highest frequency was typically 2 or 3% off, more if soft. Our DFT code gives the force constants, or VASP the forces on displaced atoms, from which our own scripts take them. The scripts impose the crystal's symmetry and the acoustic sum rule, and find the modes."}, "notes": ["Our DFT code calculated the vibrations at Γ by perturbation theory in BLYP, for the relaxed crystal."], "caution": "Some of these results are doubtful; see the notes after them.", "structure": {"cell": {"a": 12.567}, "sites": [["Cs", "8c", 0.25, 0.25, 0.25], ["Sn", "4a", 0, 0, 0], ["I", "24e", 0.2368, 0, 0]], "relaxed_in": "BLYP", "starting_structure": "a measured one from the Crystallography Open Database"}, "values": {"lowest_optical_vibration_at_Γ_in_cm⁻¹": -13, "highest_vibration_at_Γ_without_the_longitudinal_shift_in_cm⁻¹": 133}, "notes_on_the_results": {"notes": ["Optical vibrations at Γ in cm⁻¹, each with the element that has the largest share of its kinetic energy: 13i (×3, 100% I), 17 (×3, 77% Cs), 20 (×3, 100% Cs), 38 (×3, 100% I), 61 (×3, 100% I), 72 (×3, 88% I), 80 (×2, 100% I), 102 (100% I), 133 (×3, 74% Sn). In a polar crystal these are the transverse frequencies.", "The lowest frequency is too near zero to tell whether the crystal would distort, since for such a vibration a real one under 20 cm⁻¹ can't be told from an imaginary one.", "With an imaginary vibration, no element's frequency in step with its copies is given, nor the root mean square of all."], "on_the_method": {"caveats": ["The lowest frequency is too near zero to tell whether the crystal would distort, since for such a vibration a real one under 20 cm⁻¹ can't be told from an imaginary one."]}}, "run_times": {"this_calculation": ["Our DFT code, BLYP DFPT Γ-point phonons with their ground state, 2 runs (9 atoms): 67 s (5×5×5 k-mesh) and 84 s (7×7×7 k-mesh) on 16 vCPUs (Intel Xeon)."]}}